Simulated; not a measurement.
{"formula": "Ag2Ta4O11", "space_group": "R-3c", "property": "point defect", "of": {"defect": "Ag on Ta's site", "site": ["Ta", "6b", 0, 0, 0]}, "method": {"name": "r²SCAN supercell at one k-point, searched from several starting structures in PBEsol, corrected for its size, and set against HSE06's band edges", "program": "VASP 6.6.1, with our DFT code for the band edges and the permittivity, and pydefect 0.10.1 for the correction"}, "notes": ["The remaining notes are on the crystal's structure and ground state.", "r²SCAN puts Cu's and Ag's filled d levels too high, so such a compound's gap is typically 0.8 to 1.5 eV too narrow, and can close."], "caution": "Some of these results are doubtful; see the notes after them.", "values": {"host_band_gap_eV": 4.13, "stable_charges": null, "transition_levels": [{"charges": "+4/+3", "above_valence_band_eV": null, "below_conduction_band_eV": null}, {"charges": "+3/+1", "above_valence_band_eV": null, "below_conduction_band_eV": null}, {"charges": "+1/0", "above_valence_band_eV": null, "below_conduction_band_eV": null}, {"charges": "0/-2", "above_valence_band_eV": null, "below_conduction_band_eV": null}, {"charges": "-2/-3", "above_valence_band_eV": null, "below_conduction_band_eV": null}, {"charges": "-3/-4", "above_valence_band_eV": 2.13, "below_conduction_band_eV": 2.0}], "formation_energy_with_fermi_level_at_valence_band_top_eV": {"+4": null, "+3": null, "+1": null, "0": null, "-2": null, "-3": 8.17, "-4": 10.3}, "formation_energy_with_fermi_level_in_mid_gap_eV": 1.97, "growth_for_these_energies": {"chemical_potentials_from_elements_at_0_K_eV": {"Ag": 0.0, "Ta": -8.55}, "in_equilibrium_with": ["elemental Ag", "solid Ta₂O₅ (structure by analogy)"]}, "unpaired_electrons": {"+4": 2, "+3": null, "+1": null, "0": null, "-2": 0, "-3": 1, "-4": 0}, "capture_of_a_carrier": {"charge_before": -4, "captures": "hole", "zero_phonon_line_eV": 2.13, "relaxation_energy_eV": null, "mean_phonon_energy_meV": null, "huang_rhys_factor": null, "classical_barrier_to_nonradiative_capture_eV": null, "emission_peak_if_radiative_eV": null, "emission_width_at_300_K_eV": null}}, "structure": {"cell": {"a": 6.213, "c": 36.957}, "sites": [["Ag", "12c", 0, 0, 0.1707], ["Ta", "6b", 0, 0, 0], ["Ta", "18e", 0.3635, 0, 0.25], ["O", "12c", 0, 0, 0.0932], ["O", "18e", 0.752, 0, 0.25], ["O", "36f", 0.0347, 0.2768, 0.531]], "relaxed_in": "r²SCAN", "starting_structure": "a calculated one from the Materials Project"}, "ground_state": {"method": "r²SCAN", "program": "our DFT code", "energy_above_hull_meV_per_atom": 0, "magnetic_order": "none"}, "notes_on_the_results": {"notes": ["Charges from +4 to −4 were calculated, in a supercell of 102 atoms whose images lie 10.8 Å apart. There, at one mean-value k-point, away from Γ, VASP relaxed 33 defect structures with PBEsol, and then, with r²SCAN, the best at each charge that the defect held. A relaxation stops, often at its first step in the second functional, once it is predicted to gain under 4 meV more in the first or 8 meV in the second, and that gain is counted. One that runs out of steps may have up to 50 meV left. The size correction (after Kumagai and Oba) uses a static permittivity of 59 to 107 by axis. Of two sites it is on the one that is lowest at a charge of −4, by 1.13 eV in PBEsol. Its other charges were started only there, and on another site its levels may differ.", "Aligned by the mean electrostatic potential, HSE06's valence-band top lies 0.83 eV below r²SCAN's, and its conduction-band bottom 0.47 eV above r²SCAN's, whose gap is 2.83 eV with the supercell's settings. These values leave out spin–orbit coupling, which narrows the ground state's gap by 0.04 eV. Unless it is said below, a deep level stays put while those edges move, so its depth changes by that edge's shift.", "At a charge of −4, it has 6 O at 2.35 Å, where Ta had 6 O at 1.99 Å. At a charge of −3, with one unpaired electron and 50% of the atoms' spin on one Ag, it has 6 O at 2.15 to 2.40 Å, where Ta had 6 O at 1.99 Å. At a charge of −2, it has 6 O at 2.03 to 2.43 Å, where Ta had 6 O at 1.99 Å. At a charge of 0, it has 6 O at 2.05 Å, where Ta had 6 O at 1.99 Å. At a charge of +1, with three unpaired electrons and 64% of the atoms' spin on two O and four Ag, it has 6 O at 2.05 to 2.43 Å, where Ta had 6 O at 1.99 Å.", "By these energies the crystal can't form from O₂ at 1000 K and 1 bar (−1.10 eV for O), so the growth that needs the least of that gas is taken, whether or not it is the best.", "At a charge of −4 the defect can capture a hole from the valence-band top, which frees 2.13 eV. The energy that the atoms then give to phonons is uncertain, since before they move the captured carrier may lie partly in a band, so it isn't given, and nor is what follows from it. Any error in HSE06's gap passes into these energies. Transitions within Ag's own d or f shells weren't calculated. The hole is taken from its band's edge, though by this method it first traps itself in this crystal, by 0.73 eV, which would lower the zero-phonon line by as much.", "Where Ag has a partly filled d or f shell, its levels are less sure, since r²SCAN misplaces such a shell. The spin isn't settled, since with one unpaired electron the charge of +3 lies only about 0.07 eV higher than with three; and with one unpaired electron the charge of +1 lies only about 0.05 eV higher than with three; and with two unpaired electrons the charge of 0 lies only about 0.12 eV higher than with none.", "This method gives each carrier all of its band edge's move from r²SCAN to HSE06, or none of it, though a carrier may really take a part. Carriers that several atoms near the defect share are given none, which may leave the calculated state too low at a charge of +4, +3, +2, +1, 0, −1, −2 and −3. So the energy at a charge of +4, +3, +2, +1, 0, −1 or −2 turns on that, and isn't settled. That leaves the list of stable charges and the levels (+4/+3), (+3/+1), (+1/0), (0/−2) and (−2/−3) unsettled.", "With the Fermi level near enough to the conduction-band bottom its energy is below zero, so it would form until it had pushed the Fermi level back.", "By this method, the last hole at a charge of +4 is bound hardly more deeply, if at all, than one that traps itself in the perfect crystal, which gains 0.73 eV with its self-interaction avoided. So it may belong or pass to the host, and that charge may not be stable. Its structure at a charge of +4 and +3 isn't described here, and may differ by bonds that are broken or made. No charge more positive than +4 was calculated, though it may reach one, so a level may be missing, and the formation energy too high. Each charge's spin was chosen at a k-point that splits degenerate levels, and in PBEsol unless another came close there, so a higher one may be the true one. Only the nearest neighbours are listed, so longer bonds may be left out. In such a compound of Ta, HSE06's gap may be too wide as well as too narrow, and the levels' depths err with it. The edges' error also passes into the formation energies of charged states, and of those with a shallow or localised carrier.", "At some charges this defect may be lower with a carrier that traps itself beside it, since such a trap wasn't sought at every charge. So the values that this is likeliest to change aren't given, and the others are for the structures that were found."], "on_the_method": {"known_error": "This sort of defect wasn't checked systematically, but donors' levels deeper than 0.1 eV were 0.4 eV from measured ones on average, and anion vacancies' 0.6 eV; formation energies were 0.5 eV off for Schottky and Frenkel pairs, nearly all in halides, and a like calculation of neutral oxygen vacancies was 0.8 eV off."}}, "run_times": {"this_property": ["Our DFT code, r²SCAN single point (34 atoms, 32 k-points): 22 s on 4 vCPUs (Intel Xeon Platinum 8259CL).", "Our DFT code, HSE06 single point with band energies (34 atoms, 32 k-points, bands at 2 k-points): 96 s on 16 vCPUs (AMD EPYC).", "Our DFT code, r²SCAN single point with band energies (34 atoms, 50 k-points, bands at 4 k-points): 31 s on 4 vCPUs (Intel Xeon Platinum 8124M).", "Our DFT code, r²SCAN DFPT Γ-point phonons, permittivity and Born charges with their ground state (34 atoms, 49 k-points, further k-points of its own for the field's response): 2.8 min on 16 vCPUs (AMD EPYC).", "pydefect, finite-size charge corrections, 44 runs: 2 to 4 s each on 4 vCPUs, summing to 1.8 min.", "Its runs, timed or not, include those on the perfect crystal, and any on an element, but not those behind its hull of competing phases."]}}